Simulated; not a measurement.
{"step": "chain-C6* → CCCC* + C2*", "abbreviations": {"chain-C6": "a chain of bare carbon atoms, C6"}, "face": "γ-TiAl(110)", "about": "Part of a survey of atoms and small clusters of C, B, Si and P, some with N or O, which a precursor or co-reactant might leave in the thermal atomic layer deposition of TiAl on itself. The slab was cut from the crystal at rev-vdW-DF2's lattice (a = 2.808, c = 4.064 Å), and is 8.4 Å thick, with its lowest 57% of atoms held and Al outermost. Its indices are those of the usual four-atom cell, whose a is √2 times that one. In rev-vdW-DF2 it had the lowest surface energy, by only 1 to 3%, of 8 endings of 5 low-index faces that aren't polar, each in its smallest cell, at chemical potentials midway between those of the film's equilibria with its two neighbouring solids. In rev-vdW-DF2's tests of this slab with Cl, CO and an adatom, a finer k-mesh than the energies' moved an energy of adsorption by up to 0.02 eV (1.3%), a wider cell (where the site was the same) by 0.02 eV (1.4%), and more held layers by 0.09 eV (6.0%), where the percentages are of those energies' mean size. The film is taken to be this form of the crystal, though it may grow in another, or be amorphous. The clean slab has no moment in rev-vdW-DF2, but r²SCAN+rVV10 has a magnetic state that is 5 meV an atom lower, which isn't used.", "method": "Plane-wave PAW DFT in our DFT code. rev-vdW-DF2 made the structures and vibrations, from starts that learned potentials proposed, and r²SCAN+rVV10, optB88-vdW and RPBE are single points on those structures. optB88-vdW is close kin to rev-vdW-DF2, so their agreement shows little, and RPBE has no dispersion, so it binds large fragments too weakly. A star marks what is adsorbed. Each fragment is alone in its cell on a clean face, where a film that grows is crowded and rough. Energies are electronic, with no zero-point energy unless they say so. The slab is Al48Ti36, with its lowest 48 atoms held, in a cell of 1.37 nm² by 22.5 Å, with a dipole correction. Its k-mesh is 2×2 shifted for structures and 3×3 for energies, which are extrapolated from a Gaussian smearing of 0.2 eV. Each energy had a search for lower electronic states. rev-vdW-DF2's also tested for a magnet, and the other methods have spin only where it found one. Wavenumbers are with the slab held still, so by the reduced mass the stretch of a bond to one of its atoms is too low, by up to about half where that atom is much the lighter. Reactants and products are each at their lowest found, and apart, from runs that aren't among those timed here. Atoms count as bonded within 1.22 times the sum of their covalent radii plus 0.1 Å, and hollows of different stacking aren't told apart.", "search": "The learned potential PET-MAD began 18 scans and 40 guesses with the bonds half made, and refined the lowest, which it also tried at 24 other places. Another learned potential climbed from 32 copies of the lowest tops. DFT tried 2 of the lowest paths, and a lower one may exist. Moves between sites and conformers are taken to be faster than the step. One calculator jumped between all these structures, which is the likely cause of any warning on its trajectory's energy.", "known_errors": ["Against 15 barriers of small molecules on Ru, Rh, Ir and NiAl, derived from measurements (three are those of functionals that match molecular beams, one of them RPBE), the mean absolute error was 0.41 eV (46% of the mean size) in rev-vdW-DF2, 0.50 (55%) in r²SCAN+rVV10, 0.35 (39%) in optB88-vdW and 0.16 (18%) in RPBE. On average rev-vdW-DF2 put the 7 from the gas 0.56 eV (77%) too low, the 5 splittings on the surface 0.29 eV (31%) too low and the 3 recombinations 0.28 eV (22%) too high. In rev-vdW-DF2, 29 differences between them of over 0.2 eV (0.87 on average) were 58% off, and 86% had the right sign. So rev-vdW-DF2 missed our pass mark (0.2 eV and 25%, with differences under 50% off and 85% right in sign). RPBE met it. Trends between faces are barely tested. No measured case had a halogen, a precursor or a large ligand, or was on Mo or a silicide.", "No measured case had B, Si, P, a bare cluster or a C–C scission, and the error in an energy of formation grows with each atom.", "A random 162 steps were searched again on PET-MAD alone, about three times as hard and from another seed. In rev-vdW-DF2 its top was over 0.1 eV lower (about 14% of a typical barrier) in 24, and that much higher in 11. Only 10 of the lower ones were converged saddles that lead to the products, and those were at most 0.5 eV lower.", "As a test of the program alone, VASP made r²SCAN+rVV10 single points on the same structures for 1099 steps of smaller fragments without spin. Its barriers differed from our DFT code's by a mean 0.004 eV (0.6% of their mean size), and by at most 0.03."], "outcome": "The top is a saddle that was converged on DFT's forces, with a negative curvature along its mode. DFT relaxations from its two sides gave the structures before and after it. Those could stop at 0.05 eV/Å, so either may be a shelf and no true minimum.", "top_above_the_reactants_eV": {"rev-vdW-DF2": 1.02, "r²SCAN+rVV10": 1.08, "optB88-vdW": 0.98, "RPBE": 1.15, "range": "0.17 eV, 16% of their mean size (0.10 eV without RPBE)"}, "reaction_energy_eV": {"rev-vdW-DF2": 0.57, "r²SCAN+rVV10": 0.62, "optB88-vdW": 0.46, "RPBE": 0.62, "range": "0.16 eV, 28% of their mean size (0.16 eV without RPBE)", "signs": "agree"}, "rates": {"about": "By transition-state theory, at kT/h over the highest in free energy of the top and the two sides, with no tunnelling, diffusion or count of equivalent paths. Where two fragments meet, a constant is per site, and is to be multiplied by both coverages. The adsorbate's atoms vibrate harmonically on a rigid slab, with imaginary modes and those under 50 cm⁻¹ raised to that, which understates the entropy of what is loosely bound.", "°C": [200, 300, 400], "forward": {"rev-vdW-DF2_zero_point_change_to_the_top_eV": -0.05, "rev-vdW-DF2_prefactor_over_the_top_at_300_°C_per_s": "1.1e+13", "log10_rate_constant_per_s": {"rev-vdW-DF2": [2.7, 4.6, 5.9], "r²SCAN+rVV10": [2.0, 4.0, 5.4], "optB88-vdW": [3.1, 4.9, 6.2], "RPBE": [1.3, 3.4, 4.9], "range": [1.8, 1.5, 1.3], "range_without_RPBE": [1.1, 0.9, 0.8]}}, "backward": {"rev-vdW-DF2_zero_point_change_to_the_top_eV": -0.02, "rev-vdW-DF2_prefactor_over_the_top_at_300_°C_per_s": "4.3e+12", "log10_rate_constant_per_s": {"rev-vdW-DF2": [8.1, 8.9, 9.4], "r²SCAN+rVV10": [7.9, 8.7, 9.3], "optB88-vdW": [7.4, 8.3, 9.0], "RPBE": [7.2, 8.2, 8.9], "range": [0.9, 0.7, 0.5], "range_without_RPBE": [0.7, 0.6, 0.4]}}}, "in_rev-vdW-DF2": {"apart": {"chain-C6*": "C to 2 Al and 2 Ti (×2); C to 1 Al and 1 Ti (×4)", "C2*": "C to 1 Al and 2 Ti (×2)", "CCCC*": "C to 2 Al and 2 Ti (×2); C to 1 Al and 1 Ti (×2)"}, "along_the_path": {"before": {"eV_against_the_top_on_the_structures_mesh": -0.97, "parting_C4–C5_Å": 1.42, "bonded": "C to 2 Al and 2 Ti (×2); C to 1 Al and 1 Ti (×4)"}, "top": {"eV_against_the_top_on_the_structures_mesh": 0.0, "parting_C4–C5_Å": 2.05, "bonded": "C to 2 Al and 2 Ti; C to 2 Al and 1 Ti; C to 1 Al and 2 Ti (×4)"}, "after": {"eV_against_the_top_on_the_structures_mesh": -0.28, "parting_C4–C5_Å": 2.79, "bonded": "C to 2 Al and 2 Ti; C to 2 Al and 1 Ti; C to 1 Al and 2 Ti (×4)"}}, "at_the_top": {"bonds_to_the_slab_Å": {"C1–Ti(s)": [2.07, 2.15], "C1–Al(s)": [2.13, 2.24], "C2–Al(s)": [2.03, 2.44], "C2–Ti(s)": [2.22], "C3–Al(s)": [2.0], "C3–Ti(s)": [2.3, 2.44], "C4–Al(s)": [1.93], "C4–Ti(s)": [2.11, 2.5], "C5–Al(s)": [1.95], "C5–Ti(s)": [2.26, 2.42], "C6–Al(s)": [1.91], "C6–Ti(s)": [2.19, 2.33]}, "own_bonds_Å": {"C1–C2": 1.41, "C2–C3": 1.44, "C3–C4": 1.39, "C5–C6": 1.32}, "bader_charge_e": -6.16, "bader_charges_e": {"C1": -1.4, "C2": -0.83, "C3": -0.8, "C4": -1.02, "C5": -0.94, "C6": -1.17}, "work_function_eV": {"clean": 4.29, "with_it": 4.24}, "d_band_centre_of_the_bonded_atoms_when_clean_eV": 1.13, "largest_move_of_a_slab_atom_Å": 0.57, "wavenumbers_cm-1": "308i 230 300 338 353 401 409 429 438 458 520 548 616 646 939 1196 1315 1521", "structure_Å": "C1 0.00 0.00 0.24; C2 -0.74 1.10 0.71; C3 -0.53 2.52 0.62; C4 0.69 3.14 0.36; C5 0.58 5.18 0.54; C6 -0.66 5.61 0.51; Ti(s) -0.03 -1.43 -1.26; Ti(s) 0.01 1.46 -1.35; Al(s) 2.12 -0.11 0.06; Al(s) -2.24 -0.14 0.12; Al(s) -2.46 2.74 0.15; Ti(s) -0.32 4.11 -1.23; Al(s) 2.55 2.69 0.19; Ti(s) 0.07 6.80 -1.18; Al(s) 2.47 5.51 0.20; Al(s) -2.55 5.61 0.21"}}, "run_times": ["a search for a fragment's poses with the learned potential PET-MAD (90 atoms): 861 s on 16 vCPUs (Intel Xeon).", "a search for a step's saddles with the learned potential PET-MAD (90 atoms): 939 s on 16 vCPUs (Intel Xeon).", "rev-vdW-DF2 search for a saddle and its ends in our DFT code, with the learned potential PET-MAD choosing the steps (90 atoms): 546 s on 16 vCPUs (AMD EPYC).", "rev-vdW-DF2 relaxation of a slab in our DFT code (84 atoms): 24 s on 16 vCPUs (AMD EPYC).", "rev-vdW-DF2 single point on a slab in our DFT code, with a search for lower electronic states, 3 runs (84 to 90 atoms): 16 to 269 s each on 16 vCPUs (AMD EPYC).", "r²SCAN+rVV10 single point on a slab in our DFT code, with a search for lower electronic states, 2 runs (84 to 90 atoms): 80 to 371 s each on 16 vCPUs (AMD EPYC, Intel Xeon).", "optB88-vdW single point on a slab in our DFT code, with a search for lower electronic states, 2 runs (84 to 90 atoms): 35 to 74 s each on 16 vCPUs (AMD EPYC, Intel Xeon).", "RPBE single point on a slab in our DFT code, with a search for lower electronic states, 2 runs (84 to 90 atoms): 23 to 30 s each on 16 vCPUs (AMD EPYC).", "searches for saddles and their ends with a learned potential, and not DFT (90 atoms): 19 s on one shared H100.", "rev-vdW-DF2 force constants of an adsorbate by finite differences in our DFT code (90 atoms): 1,389 s on 16 vCPUs (Intel Xeon)."]}